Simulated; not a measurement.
{"formula": "RbCuRuF6", "space_group": "C2/c", "property": "refractive index and optical absorption", "method": {"name": "r²SCAN by independent particles, moved to HSE06's gap, without excitons, local fields, phonons or spin–orbit coupling", "program": "dft", "known_error": "We have no test on magnets, and in our tests on 54 other crystals with direct gaps over 1.2 eV, it missed the refractive index measured below the gap by 3% on average."}, "notes": ["The onsets share the error of HSE06's gap. In our tests on 44 magnetic insulators of 3d metals, HSE06 missed the measured gap, mostly an edge of absorption, by 0.7 eV on average, and was usually too wide.", "Coordinates of k are in the reciprocal axes of the conventional cell.", "The remaining notes are on the crystal's structure and ground state.", "r²SCAN can choose the wrong magnetic order, or give one to a crystal that really has none."], "caution": "Some of these results are doubtful; see the notes after them.", "values": {"refractive_index_at_long_wavelengths": 1.76, "electronic_permittivity": 3.11, "refractive_index_at_589_nm": 2.07, "refractive_index_at_589_nm_by_polarisation": {"nearly perpendicular to the ab plane": 1.74, "at 5° from a": 2.2, "along b": 2.24}, "birefringence_at_long_wavelengths": 0.183, "birefringence_at_589_nm": 0.497, "abbe_number": null, "onset_of_direct_absorption_at_1_per_μm_eV": 2.43, "onset_above_band_gap_eV": 0.04, "onset_of_direct_absorption_at_10_per_μm_eV": 2.43, "direct_absorption_at_589_nm_per_μm": 0, "efficiency_of_an_ideal_solar_cell_0.5_μm_thick_by_direct_absorption_percent": 13.0}, "structure": {"cell": {"a": 10.068, "b": 10.604, "c": 7.036, "beta": 131.76}, "sites": [["Rb", "4e", 0, 0.3501, 0.25], ["Cu", "4a", 0, 0, 0], ["Ru", "4c", 0.25, 0.25, 0], ["F", "4e", 0, 0.0664, 0.25], ["F", "4e", 0, 0.6763, 0.25], ["F", "8f", 0.2028, 0.1105, 0.133], ["F", "8f", 0.2096, 0.1475, 0.7339]], "relaxed_in": "r²SCAN", "starting_structure": "a calculated one from the Alexandria database"}, "ground_state": {"method": "r²SCAN", "program": "dft", "energy_above_hull_meV_per_atom": 41, "magnetic_order": "antiferromagnetic"}, "notes_on_the_results": {"notes": ["Every transition is moved up by 2.02 eV, which makes the least direct gap 2.43 eV, as in HSE06. The band gap in HSE06 is 2.39 eV, and without phonons nothing is absorbed between the two.", "The transition across r²SCAN's least direct gap, at the zone-boundary point k = (0.5, 0.5, −0.5), is weak: its Kane energy 2|p|²/m is 0.03 eV, as a mean over polarisations. No transition at that point up to 3.0 eV higher has a mean Kane energy of 1 eV. But absorption is strong just above that gap, so the transition across the least direct gap doesn't describe the edge.", "Up to 9 eV, the mean ε₂, smoothed by 0.1 eV, has 5 peaks, of which the lowest in energy and the most prominent are 4.4 at 2.5 eV, 4.0 at 2.8 eV, 1.4 at 4.5 eV and 1.1 at 7.3 eV.", "The mean index rises by 0.0215 from 656 to 486 nm, for an Abbe number of 50.1, which doesn't count, since the crystal absorbs at or near those wavelengths.", "Sunlight (AM1.5G) offers 7.6 mA/cm² above the band gap of 2.39 eV, of which a film 500 nm thick on a mirror, with no reflection at its front, absorbs 6.8. With only the radiative loss of a perfect absorber with that gap, a film's efficiency would be 13.0%. That is as uncertain as the absorption near the edge.", "The shift exceeds the gap that it corrects, so the strength of the absorption near the edge is uncertain. Where that absorption is strong, the index is uncertain too, even at long wavelengths. In a magnet one shift for all transitions is crude, and those within an ion's own shell, which colour many such crystals, are missing.", "The remaining notes are on the crystal's structure and ground state.", "The crystal's relaxation began in space group Imma with 18 atoms in the primitive cell, and didn't keep that symmetry.", "Without a U, the gap in r²SCAN of a compound with moments on an open d shell can be several times too narrow.", "The ground state leaves out spin–orbit coupling, which is strong on Ru, and can change or remove the moments, and with them the order and any gap."]}, "run_times": {"this_property": ["HSE06 single point with band energies (18 atoms, 3×3×3 k-mesh, bands at 7 k-points, spin-polarised): 1.8 min on 16 vCPUs (Intel Xeon).", "r²SCAN single point with independent-particle optics (18 atoms, 150 k-points, 155 bands, k·p interpolation between the k-points, spin-polarised): 1.9 min on 16 vCPUs (Intel Xeon).", "r²SCAN single point with independent-particle optics (18 atoms, 150 k-points, 1 k-point for the optics, 32 empty bands, spin-polarised): 2.6 min on 16 vCPUs (Intel Xeon).", "Together these used 1.7 vCPU-hours."]}}